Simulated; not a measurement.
{"formula": "ThPoS", "space_group": "Pnma", "property": "a calculation that gave no result", "of": {"calculation": "an absorption spectrum with spin–orbit coupling", "settings": {"gap": "HSE06", "wavelength": 589, "thickness": 500}}, "method": {"name": "an absorption spectrum with spin–orbit coupling, for the crystal as relaxed in r²SCAN+rVV10", "program": "dft"}, "notes": ["The remaining notes are on the crystal's structure and ground state.", "Nearly all the compounds of Po from which the hull is built are copies of like elements' compounds, so a missing competing phase is likelier than usual.", "The ground state's two gaps alone don't show whether spin–orbit coupling has inverted the bands.", "Without spin–orbit coupling, the gap in r²SCAN+rVV10 of a compound of Pb, Bi or Po can be far wider than the real one, as it is in PbTe and Bi₂Te₃.", "With spin–orbit coupling a gap in r²SCAN+rVV10 is usually too narrow, unless the bands are inverted, so it needn't be nearer the real one than the gap without."], "structure": {"cell": {"a": 7.971, "b": 4.53, "c": 9.123}, "sites": [["Th", "4c", 0.2056, 0.25, 0.1194], ["Po", "4c", 0.4743, 0.25, 0.8372], ["S", "4c", 0.3532, 0.25, 0.4312]], "relaxed_in": "r²SCAN+rVV10", "starting_structure": "a guess, made by putting other elements into another crystal's structure, with its cell estimated from like compounds, by learned potentials and a fit to DFT's volumes"}, "ground_state": {"method": "r²SCAN+rVV10", "program": "dft", "energy_above_hull_meV_per_atom": 0, "magnetic_order": "none"}, "notes_on_the_results": {"notes": ["With spin–orbit coupling r²SCAN's bands have no gap, against 0.41 eV without it, and a metal's spectrum with the coupling hasn't been set up here."]}, "run_times": {"this_calculation": ["r²SCAN single point, 2 runs (12 atoms): 22 s (45 k-points) and 41 s (108 k-points) on 4 vCPUs (Intel Xeon).", "r²SCAN single point with band energies (12 atoms, 72 k-points, bands at 102 k-points): 28 s on 16 vCPUs (Intel Xeon).", "r²SCAN single point with band energies, 2 runs (12 atoms, 72 k-points): 32 s (bands at 4 k-points) and 36 s (bands at 7 k-points) on 4 vCPUs (Intel Xeon).", "r²SCAN+SOC single point with band energies (12 atoms, 54 k-points, with a search for the band edges over many further k-points): 10 min on 16 vCPUs (Intel Xeon).", "Together these used 3.0 vCPU-hours."]}}